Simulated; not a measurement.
{"material": "amorphous Si₆₉Al₃₁ oxide", "family": "silicate glasses and oxynitrides", "design": {"base": "Si", "second": "Al", "second_percent": 31, "third": null, "third_percent": 0, "fourth": null, "fourth_percent": 0, "nitrogen": 0}, "nominal_atomic_percent": {"Al": 10.9, "O": 64.85, "Si": 24.25}, "method": "The learned potential PET-MAD-S 1.6 cooled 6 melts of about 99 atoms (starting temperature 3900 to 4500 K) at 87 to 98 K/ps, with its pressure corrected to DFT's, to 45% of their starting temperature, and then to 300 K in a few ps. r²SCAN+rVV10 then relaxed each glass's atoms and volume at 0 K. Springs kept the hot anions from pairing. So fast a quench leaves more disorder than a real glass has, and the composition may really crystallise or unmix. VASP then calculated the cells in r²SCAN+rVV10 at one k-point, without spin. A cell counts as relaxed if no force is over 0.15 eV/Å. A learned potential proposes how the ions follow a strain or a field, and directions in which it slides are pinned. That can leave one cell's modulus a fifth too high. The moduli are Voigt's averages, an upper bound. Neighbours are counted within 1.32 times the cation's usual distance to its three nearest anions, and their means are over the cations. The mean bond length averages each kind of bond's median. The formation energy is from the elements' crystals and molecules, whose runs had their own cutoff and k-meshes, with no correction. The electrons' responses are plain r²SCAN's. The spectrum is of independent electrons on a finer mesh, with the empty bands raised by HSE06's shift. Tauc's line is fitted where α is 30,000 to 200,000 per cm, and no gap is given where it ends well below the cells' lowest transitions. The index is at 633 nm, from ε∞ in a finite field, with that spectrum's dispersion.", "check_against_measurements": {"summary": "Against measurements on dense films and bulk glasses of oxides and oxynitrides, this method's mean error, and its root-mean-square error in a change, were: density 1% low and 5% (45 cases); Young's modulus 18% low and 21% (29 cases); index 1% high and 3% (34 cases); dielectric constant κ 3% low and 37% (76 cases); Tauc gap 13% low and 23% (31 cases, and 1 with no value). Over amorphous materials of all sorts, they were 1% high and 2% for 50 bond lengths, and 1% high and 13% for 53 coordination numbers. No formation energy or thermal conductivity was compared.", "properties": {"density": {"bar": "met", "least_change_taken_as_resolved": "12%"}, "Young's modulus": {"bar": "missed, with an error in a change of 21% (23% among films), against a bar of 11% and 64% for predicting no change", "least_change_taken_as_resolved": "26%"}, "refractive index": {"bar": "missed, with an error in a change of 4.1% among films, against a bar of 3.5% and 19% for predicting no change", "least_change_taken_as_resolved": "7%"}, "dielectric constant κ": {"bar": "missed, with an error in a change of 37% (45% among films), against a bar of 15% and 90% for predicting no change", "least_change_taken_as_resolved": "45%"}, "Tauc gap": {"bar": "missed, with an error in a change of 23%, against a bar of 9% and 39% for predicting no change", "least_change_taken_as_resolved": "26%"}, "mean bond length": {"bar": "missed, with an error in a change of 2.7% among films, against a bar of 2% and 22% for predicting no change", "least_change_taken_as_resolved": "4%"}, "mean coordination number": {"bar": "missed, with an error in a change of 13% (15% among films), against a bar of 10% and 69% for predicting no change", "least_change_taken_as_resolved": "17%"}}}, "density_g_per_cm3": {"mean": 2.371, "standard_error": 0.032, "cells": 6}, "youngs_modulus_gpa": {"mean": 73.488, "standard_error": 3.473, "cells": 6}, "refractive_index": {"mean": 1.502, "standard_error": 0.012, "cells": 4}, "static_dielectric_constant": {"mean": 4.608, "standard_error": 0.132, "cells": 4}, "tauc_gap_ev": {"mean": 6.666, "standard_error": 0.102, "cells": 4}, "mean_coordination": {"mean": 4.048, "standard_error": 0.016, "cells": 6}, "mean_bond_length_angstrom": {"mean": 1.663, "standard_error": 0.003, "cells": 6}, "formation_energy_ev_per_atom": {"mean": -2.985, "standard_error": 0.007, "cells": 6}, "reuss_lower_bound_on_youngs_modulus_gpa": 61.976, "neighbours": {"Al": {"O": {"number": 4.141, "median_distance_angstrom": 1.759}}, "O": {"Al": {"number": 0.69, "median_distance_angstrom": 1.759}, "Si": {"number": 1.503, "median_distance_angstrom": 1.619}}, "Si": {"O": {"number": 4.007, "median_distance_angstrom": 1.619}}}, "spectrum": {"note": "Near and below the gap it includes the defect states that so fast a quench leaves.", "photon_energy_ev": [5.7, 6.2, 6.7, 7.2, 7.7, 8.2, 8.7, 9.2, 9.7], "epsilon_2": [0.001, 0.009, 0.033, 0.067, 0.152, 0.263, 0.44, 0.667, 0.816]}, "notes_on_the_results": {"remarks": ["HSE06's highest filled and lowest empty levels at Γ, which may be a defect's, lie 6.19, 5.96, 5.71, 5.83 eV apart in the cells. It puts the six levels on each side of the gap 1.14 eV further apart, on average, than r²SCAN does.", "Tauc's line is fitted to the cells' mean r²SCAN spectrum of independent electrons, raised by that much, where α is 30,000 to 200,000 cm⁻¹. α first reaches 10,000 cm⁻¹ at 6.95 eV and 100,000 cm⁻¹ at 8.60 eV.", "The cells' own indices are 1.530, 1.504, 1.502, 1.473, and those cells' mean density is 2.364 g/cm³."]}, "run_times": ["melt and quench on the learned potential PET-MAD-S 1.6 (with VASP's single points, to correct its pressure), 6 runs (97 to 102 atoms): 2,769 to 5,760 s each on 4 vCPUs (AMD EPYC, Intel Xeon).", "r²SCAN+rVV10 relaxation in VASP, 6 runs (97 to 102 atoms): 228 to 786 s each on 16 vCPUs (AMD EPYC, Intel Xeon).", "r²SCAN response to a field in VASP, 4 runs (97 to 102 atoms): 565 to 1,538 s each on 16 vCPUs (AMD EPYC, Intel Xeon).", "r²SCAN+rVV10 force constants in VASP, 4 runs (97 to 102 atoms): 450 to 543 s each on 16 vCPUs (AMD EPYC, Intel Xeon).", "r²SCAN+rVV10 elastic constants in VASP, 6 runs (97 to 102 atoms): 591 to 1,081 s each on 16 vCPUs (AMD EPYC, Intel Xeon).", "HSE06 levels in VASP, 4 runs (97 to 102 atoms): 86 to 143 s each on 16 vCPUs (AMD EPYC).", "r²SCAN optical spectrum in VASP, 4 runs (97 to 102 atoms): 434 to 539 s each on 16 vCPUs (AMD EPYC, Intel Xeon).", "r²SCAN response to a field in VASP (again, by damped steps, as the Born charges had missed their sum rule), 2 runs (97 to 102 atoms): 1,861 to 1,974 s each on 16 vCPUs (AMD EPYC)."]}